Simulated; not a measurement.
{"formula": "AgNiF3", "space_group": "Pm-3m", "property": "altermagnetism and spin splitting", "method": {"name": "r²SCAN+U (U = 2.4 eV on Ni)", "program": "dft", "known_error": "Its classing of a given order agreed with a second analysis for all 137 antiferromagnets in our tests, so it is as sure as the calculated order and structure."}, "notes": ["In the calculated order, spins are opposed in all of the Ni–Ni pairs at 3.95 Å and in none at 5.58 Å. The real crystal's pattern can be another.", "The remaining notes are on the crystal's structure and ground state.", "In our tests on five chlorides and bromides, the gap in r²SCAN with a U was up to 1.5 eV too narrow. We have tested no fluoride, whose gap may be several eV too narrow.", "r²SCAN+U can choose the wrong magnetic order, or give one to a crystal that really has none."], "caution": "The crystal's structure or ground state is in some doubt; see the notes after the results.", "values": {"is_altermagnet": false, "largest_spin_moment_within_a_sphere_μB": 1.72}, "structure": {"cell": {"a": 3.948}, "sites": [["Ag", "1a", 0, 0, 0], ["Ni", "1b", 0.5, 0.5, 0.5], ["F", "3c", 0, 0.5, 0.5]], "relaxed_in": "r²SCAN+U (U = 2.4 eV on Ni)", "starting_structure": "a calculated one from the Alexandria database"}, "ground_state": {"method": "r²SCAN+U", "program": "dft", "energy_above_hull_meV_per_atom": 27, "magnetic_order": "antiferromagnetic"}, "notes_on_the_results": {"notes": ["It isn't an altermagnet, since a translation takes one spin's atoms to the other's, which makes the two spins' bands the same at every k-point. None of the orders that were searched is one.", "The remaining notes are on the crystal's structure and ground state.", "The crystal lies 27 meV per atom above another structure of this formula, one from our own calculations in space group Pnma."]}}